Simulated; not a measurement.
{"formula": "ZrAgAuZn", "space_group": "F-43m", "property": "Bader charges", "method": {"name": "r²SCAN, with Bader's analysis of the density", "program": "our DFT code", "known_error": "In our tests on over 100 crystals, our DFT code's and VASP's mean charges of an element differed by 0.01 e in the median, and by about 0.3 e at most, in perchlorates, where our DFT code's match a calculation with all the electrons."}, "notes": ["A Bader charge is not an oxidation state: in a salt it's usually smaller, and in an alloy it also counts how the atoms share the space.", "Our own script averages the atoms' charges, and gives any maximum of the density on a bond between two like atoms of a non-metal or metalloid to those atoms.", "Electrons between the atoms, as in an electride, count as an atom's unless the density has a maximum there.", "The values leave out spin–orbit coupling."], "values": {"mean_charges_e": {"Zr": 1.7, "Ag": -0.59, "Au": -1.31, "Zn": 0.21}, "mean_basin_volumes_Å3": {"Zr": 13.8, "Ag": 19.2, "Au": 23.5, "Zn": 14.1}}, "structure": {"cell": {"a": 6.559}, "sites": [["Zr", "4a", 0, 0, 0], ["Ag", "4c", 0.25, 0.25, 0.25], ["Au", "4d", 0.75, 0.75, 0.75], ["Zn", "4b", 0.5, 0.5, 0.5]], "relaxed_in": "r²SCAN", "starting_structure": "a calculated one from the Alexandria database"}, "ground_state": {"method": "r²SCAN", "program": "our DFT code", "energy_above_hull_meV_per_atom": 82, "magnetic_order": "none"}, "run_times": {"this_property": ["Our DFT code, r²SCAN single point with Bader charges (4 atoms, 14×14×14 k-mesh): 14 s on 4 vCPUs (Intel Xeon)."]}}